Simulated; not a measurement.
{"film": "CuAl", "face": "η₂-CuAl(001)", "precursor": "[Cu(iPr-amd)]2", "co_reactants": ["Al(N(CH3)2)3", "H2"], "abbreviations": {"HiPr-amd": "N,N'-diisopropylacetamidine, C8H18N2", "iPr-amd": "N,N'-diisopropylacetamidinate, C8H17N2"}, "about": "A calculated cycle of thermal atomic layer deposition (ALD), in growth on one face of the film itself, so it says nothing of nucleation on another material. Its values are calculated, and use a measurement only where they say so. The precursor and the process may never have been tried, and volatility wasn't calculated. * marks an adsorbed species, (g) a gas and (s) a solid. Formulas show which atoms are joined, and no multiple bonds.", "caveat": "In rev-vdW-DF2's tests of this slab with Cl, CO and an adatom, a finer k-mesh than the energies' moved an energy of adsorption by up to 0.02 eV (1.6%), a wider cell (where the site was the same) by 0.01 eV (1.1%), and more held layers by 0.05 eV (3.6%), where the percentages are of those energies' mean size. The film is taken to be this form of the crystal, though it may grow in another, or be amorphous.", "series": ["Thermal ALD on η₂-CuAl(001) with Al(N(CH3)2)3 and then H2, in which the metal's precursor changes", "Thermal ALD on η₂-CuAl(001) from [Cu(iPr-amd)]2, in which the co-reactant changes", "Thermal ALD from [Cu(iPr-amd)]2 and Al(N(CH3)2)3 and then H2, in which the film or its face changes"], "conditions": "[Cu(iPr-amd)]2 at 10 Pa for 2 s, then Al(N(CH3)2)3 at 100 Pa for 10 s, then H2 at 100 Pa for 10 s, each followed by 5 s in vacuum. Single Cu(iPr-amd) units are in equilibrium with larger molecules, which are taken to land as such units with no barrier. Single Al(N(CH3)2)3 units are in equilibrium with larger molecules, which are taken to land as such units with no barrier.", "method": {"slab": "The slab was cut from the crystal at rev-vdW-DF2's lattice (a = 12.064, b = 4.085, c = 6.914 Å), and is 11.3 Å thick, with its lowest 70% of atoms held and Al and Cu outermost. That cell is monoclinic, with β = 124.9°. In rev-vdW-DF2 it had the lowest surface energy of 43 endings of 6 low-index faces that aren't polar, each in its smallest cell, at chemical potentials midway between those of the film's equilibria with its two neighbouring solids.", "dft": "Plane-wave PAW DFT in our DFT code. Each adsorbed fragment and each step was calculated alone on a slab about 11 to 14 Å wide. Learned potentials proposed poses and paths, and rev-vdW-DF2 gave the structures and the adsorbates' harmonic vibrations. r²SCAN+rVV10, optB88-vdW and RPBE are single points on those. optB88-vdW is close kin to rev-vdW-DF2, so their agreement shows little. RPBE has no dispersion, and can leave a molecule unbound on those structures, which acts as a false barrier to its landing, so its kinetics means little for bulky precursors.", "network": "The steps were listed by rule: the loss of each ligand, the scissions of small fragments, chosen transfers of H and of ligands, and the ways to volatile products. A step outside that list may be faster. A metal complex or silane that any of our cycles doses is taken only in the pose in which it lands, even where a step makes it on the face. Some have a form that is lower by 0.2 to about 2 eV, so such a step can be far too slow. A larger ligand breaks down only by the one or two routes that a rough search with the learned potential PET-MAD found easiest, and takes H in one order. That choice matters: for one Ru precursor, adding other cycles' carbon fragments cut the growth 7 to 600 times, and the precursor's own deposition thousands of times. The co-reactant by itself runs on all this cycle's steps, which depend on the precursor's ligands, so its own deposit, and whether growth counts as self-limited, can differ greatly between cycles on one face.", "rates": "Harmonic transition-state theory, on the adsorbates' own modes less a saddle's lowest, with those under 50 cm⁻¹ raised to that, and ideal gases with their full entropy. There's no tunnelling, and equivalent paths count once. Diffusion and a molecule's landing in its adsorbed state are assumed to have no barrier. An atom joins or leaves a solid, with no barrier, as a bare adatom. On a flat face a lone one usually lies well above the solid, so the last ligand may leave more easily at a real step or island. A metal atom can also do so with one of the face's O, as at a kink, and in a further run with one halogen. Either can give etching, which may or may not be real. Where DFT's layers of a compound film's own elements, or of Al or Zn, gather into islands, atoms also pass straight between those and the solids, which can speed etching as well as growth, though a step's values are a lone adatom's. Other atoms first have to leave theirs.", "simulation": "Our own mean-field rate equations, with 15 sites a nm² and nothing fitted to measurements, ran from the clean face for up to 100 cycles. Residues can go on building up for thousands, so even a growth that isn't marked as still changing may later fall, or stop. By-products never return, one with a metal, Si or B but no C or H leaves no faster than its vapour pressure in that functional allows (where it isn't also a reactant, and the calculated solids and 100 Pa of O2 can make it up; RPBE's is often many powers of ten above the others', and can give false etching), and the face keeps its structure. In a cycle, residues stay on top and block the face, and a solid that their chemical potentials favour is only noted. The precursor was also run by itself, on the steps that all its cycles on this face share, and once more with its metal's carbides, nitrides, oxides and phosphides free to grow and one atomic layer of the film within reach. Any carbon of its own can also become graphite, with no barrier, in a third such run, and in no other. In those three its own O, and its N except on a nitride, are crowded as its other fragments are. No other solid has a surface of its own, so the model can miss the growth of an oxide that ends a real window. The cycles ended sooner only where they repeated exactly, or were very slow to integrate. Any others are marked as still changing if their deposit varied by over 5% plus 0.005 atoms a nm² in the last 30, unless they swing. A swing's mean can depend on the time steps. The metal and each calculated compound of the film's two elements can grow, with no barrier to nucleation or to mixing, though a bare metal atom reaches a compound only through its pure solid, and one atomic layer of the earlier film can react in each cycle, or in the whole of a reactant's run by itself. Many windows rest on that depth. Bare foreign adatoms that are under 1e-20 a site name no solid, unless the face also holds islands of them, or bare carbon chains.", "crowding": "A fragment's binding weakens as in DFT's layers of it, or of one with the same two or more atoms other than H, and steeply beyond the densest, which a small cell can make too sharp for a large ligand. Any other, and NH3, is raised by the layer's spreading pressure times its van der Waals footprint, and if it's volatile by at most its binding. Any attraction in DFT's layers is left out, unless single atoms gather into islands. A gas with a calculated vapour pressure counts as volatile above 1e-4 Pa, a sharp switch that can itself start or stop the growth. Only this cycle's own layers lend their curves, so another cycle on this face may crowd the same fragment differently. A molecule that may lie on top of the layer takes almost no room, so one that evaporates slowly can pile up past a layer. A metal complex's saddle is raised as its reactants are, and any other by the mean of its two sides. There are no hydrogen bonds between unlike species, so NH3 and H2O are hindered too much. In 5678 of our rev-vdW-DF2 calculations of a fragment or a saddle in a layer of another, made after this rule was chosen, the mean rise was 0.52 eV, and 0.80 eV by this rule, whose mean error was 0.50 eV (77% of the rises' mean size). 40% of those layers were of O, CO, Cl or F, and 75% on pure metals. A full layer can jam, since a step's products need their whole size in it, which can give a false lack of growth. Growth can be very sensitive to those sizes: making one residue 7% smaller cut one cycle's a hundredfold, and giving fragments that differ only in H their own sizes, in place of one, moved some onsets by over 200 K, in several functionals alike. The model also assumes that H crowds only H, that bare metal atoms crowd only each other, that a co-reactant's own O, N, halogen, Si, B, Al or Zn species crowd only each other (but for O beside a halide or oxide precursor), and that all the rest crowd each other. In DFT's layers those groups do crowd each other. The assumption stands in for a real layer's defects and for reactions on top of it, so the groups' amounts can add up to more than a real face holds. One further run has a single group. Where a layer was calculated in two cells, and its lone fragment binds more strongly in the wider one than in the narrower, that gain is left out, as is any smaller repulsion."}, "checks_against_measurements": ["This model missed our pass mark against published processes (70% of each outcome right, and temperatures within 50 K, better than guessing their median and 75% in order). So did an earlier version, whose cases guided its changes. It ran at its own doses, on flat faces, and is fitted to no case, but wasn't built blind to any. Growth counted, self-limited or not, at any temperature that the paper tried, unless one foreign solid stayed favoured. The figures are rev-vdW-DF2's. Its new cases are too few for a pass. Of 6 processes that grew the metal, it grew it in 3, but all of those are just old cases with one more dose. In 6 that grew an oxide or a nitride, it grew no metal, but nothing else either. For 7 precursors, its temperatures of decomposition were a mean 219 K from the published ones (42% of the absolute temperature; +162 K with its sign), or 120 K (23%; +40 K) if their carbon can become graphite, against 85 K for guessing their median. Many of the published ones are only upper bounds, and one is disputed. On the old cases, which are no test of the changes, it grew the metal in 19 of the 24 that did (RPBE in 4, and rev-vdW-DF2 in 2 if every adsorbate crowds every other), and wrongly in 3 of the 11 that didn't. It was off by 78 K (16%; +58 K) in 18 lowest reported temperatures of growth, against 47 K for guessing, and by 267 K (50%; +255 K) in 8 of decomposition, or 126 K (24%; +37 K) with graphite, against 86 K. Temperatures outside 50 to 650 °C count as those ends, and without graphite 9 of the 15 precursors didn't decompose below 650 °C. Most of the processes that grew the metal burn the ligands of Ru, Rh or Ir, and none confirms the model's growth from a chloride, or of a silicide or an aluminide.", "The model also missed our pass mark on published processes for Co, Cu, Ni, Pt, W and four nitrides, with no silicide or aluminide among them. They were listed beforehand, but the model was then changed after runs on closely related cycles, and a few weren't calculated. In rev-vdW-DF2 it grew the metal in 13 of 15 that did (7 if every adsorbate crowds every other, and 4 in RPBE), though two of those were only a Cu precursor's own decomposition. The count stayed at 13 until more of nitrogen's steps were added, which made it 14, but that came after these results had been seen, so the gain is no test. It grew the metal in just 2 of 12 more that had been set aside as poorer tests. It grew a conducting nitride in 2 of 10 that did, and only from 450 °C. Of 28 that gave an oxide, another nitride or nothing, it wrongly grew the conductor in 11 (4 with that crowding), and nothing in 14. With O₂ or O₃ as the only co-reactant, all 12 processes of Co, Cu, Ni and W really gave oxides, but it gave the metal in 7. It was off by a mean 122 K (23% of the absolute temperature; +89 K with its sign) in 11 lowest reported temperatures of growth, most of all on the nitrides, against 79 K for guessing their median. In 11 temperatures of decomposition, many only bounds and none on Cu or Ni, it was off by 264 K (51%; +264 K), or 135 K (26%; +84 K) with graphite, against 66 K. Those figures count as 650 °C the 2 that didn't grow below that, and the 7 that didn't decompose (1 with graphite).", "Against the tabulated enthalpies of 26 whole reactions of 12 precursors (halides, carbonyls and RuO₄), for each molecule of precursor, the mean absolute error was 1.57 eV (47% of the mean size) in rev-vdW-DF2, 1.59 (47%) in r²SCAN+rVV10, 1.94 (57%) in optB88-vdW and 1.76 (52%) in RPBE. Every one was too far uphill in every method, so the methods' spread doesn't show this error. VASP repeated three of them in all but RPBE, and was a further 0.05 to 0.36 eV uphill (2% to 13% of the error). In rev-vdW-DF2, 93 differences between them of over 0.3 eV (5.1 on average) were 15% off, and 95% had the right sign. So rev-vdW-DF2 missed our pass mark (0.5 eV and 15%). For 3 that burn two precursors' ligands, the mean absolute error was 5.53 eV (8.9% of the mean size) in rev-vdW-DF2, 4.46 (7.1%) in r²SCAN+rVV10, 5.67 (9.1%) in optB88-vdW and 4.88 (7.8%) in RPBE. So rev-vdW-DF2 missed our pass mark (the same).", "Against 15 barriers of small molecules on Ru, Rh, Ir and NiAl, derived from measurements (three are those of functionals that match molecular beams, one of them RPBE), the mean absolute error was 0.41 eV (46% of the mean size) in rev-vdW-DF2, 0.50 (55%) in r²SCAN+rVV10, 0.35 (39%) in optB88-vdW and 0.16 (18%) in RPBE. On average rev-vdW-DF2 put the 7 from the gas 0.56 eV (77%) too low, the 5 splittings on the surface 0.29 eV (31%) too low and the 3 recombinations 0.28 eV (22%) too high. In rev-vdW-DF2, 29 differences between them of over 0.2 eV (0.87 on average) were 58% off, and 86% had the right sign. So rev-vdW-DF2 missed our pass mark (0.2 eV and 25%, with differences under 50% off and 85% right in sign). RPBE met it. Trends between faces are barely tested. No measured case had a halogen, a precursor or a large ligand, or was on Mo or a silicide.", "Against 9 binding energies of H, O and small molecules on Ru, Rh and Ir, derived from measurements, the mean absolute error was 0.33 eV (29% of the mean size) in rev-vdW-DF2, 0.49 (43%) in r²SCAN+rVV10, 0.33 (29%) in optB88-vdW and 0.29 (25%) in RPBE. In rev-vdW-DF2, all of them were too strong. RPBE's error is mostly that of NH₃ and two alkanes, which it binds too weakly or not at all. In rev-vdW-DF2, 7 differences between them of over 0.2 eV (0.61 on average) were 25% off, and 100% had the right sign. So rev-vdW-DF2 missed our pass mark (0.2 eV and 25%, with differences under 50% off and 85% right in sign). Trends between faces are barely tested. No measured case had a halogen, a precursor or a large ligand, or was on Mo or a compound."], "this_network": {"fragments": 99, "steps": {"with a saddle": 135}, "layers": 15}, "how_steps_are_given": "Each functional's list is the reaction energy and the barrier (electronic, in eV), and log10 of the rate constant per second at 200, 300 and 400 °C. All are for the bare face, and count from reactants that lie apart, so crowding changes them. A rate is the constant times each reactant's coverage, and a landing's is for one site at its dose's pressure. The bonds and the prefactor are rev-vdW-DF2's, and the prefactor goes with the electronic barrier at 300 °C. The lists of fastest steps rank only scissions, chosen transfers and desorption, and not additions or most other reverse steps, which may be faster.", "cycle": {"simulation": "rev-vdW-DF2's at 50 °C", "outcome": "self-limited growth, off the film's composition", "its last cycle's balance for each Cu atom, to two figures, without traces but with side reactions, which an endless supply of gas can make huge": "0.5 [Cu(iPr-amd)]2(g) + 0.5 [Al(N(CH3)2)3]2(g) → Cu(s) + 0.99 Al(N(CH3)2)2(iPr-amd)(g) + CH3NCH2(g) + 0.52 H2(g)", "route": "One closed route along that cycle's net flows, for one unit of Cu. Others run beside it, so its net reaction needn't be the balance. On balance this route takes up no H2.", "net": {"reaction": "1/2 [Cu(iPr-amd)]2(g) + 1/2 [Al(N(CH3)2)3]2(g) → Cu(s) + Al(N(CH3)2)2(iPr-amd)(g) + CH3NCH2(g) + 1/2 H2(g)", "electronic energy, and free energy at 200, 300 and 400 °C with each gas at 1 bar, in eV": {"rev-vdW-DF2": [0.48, -1.05, -1.33, -1.6], "r²SCAN+rVV10": [0.54, -0.99, -1.26, -1.54], "optB88-vdW": [0.54, -0.99, -1.26, -1.54], "RPBE": [-0.09, -1.62, -1.89, -2.17]}, "agreement": "The functionals agree on the sign at 300 °C, where they differ by up to 0.63 eV, or 44% of its mean size.", "by_other_methods": {"about": "Enthalpy at 298 K, partly from measurement. The gases and the solid's free atoms are in each method, in Gaussians, with rev-vdW-DF2's vibrations. The atoms condense by their elements' measured enthalpies of sublimation (CRC Handbook, 2000), and a compound forms from its elements in rev-vdW-DF2. It has no spin–orbit coupling, whose lowering of a heavy atom would put deposition further downhill. No rate or simulation uses it. Against the tabulated enthalpies of 12 reductions of gaseous halides and oxides by H₂, the mean absolute error was 0.46 eV (20% of the mean size) in ωB97M-V, 0.55 (23%) in ωB97M(2) and 0.35 (15%) in CCSD(T). So ωB97M-V missed our pass mark (0.5 eV and 15%). On the 26 reactions by which the slabs' methods were checked, the mean absolute error was 0.72 eV (21% of the mean size) in ωB97M-V, 0.85 (25%) in ωB97M(2) and 0.32 (9.4%) in CCSD(T). On the 3 that burn ligands, the mean absolute error was 1.68 eV (2.7% of the mean size) in ωB97M-V, 1.68 (2.7%) in ωB97M(2) and 0.32 (2.1%) in CCSD(T) (on the 1 that gave a value). No scored case had Rh or Ir.", "enthalpy_at_25_°C_eV": {"ωB97M-V": 0.47, "ωB97M(2)": 0.84}}}, "doses": [{"dose": "[Cu(iPr-amd)]2", "sum": "1/2 [Cu(iPr-amd)]2(g) + AlH(N(CH3)2)2* → Cu(s) + Al(N(CH3)2)2(iPr-amd)(g) + 1/2 H2(g)", "steps": [{"step": "[Cu(iPr-amd)]2(g) → 2 Cu(iPr-amd)*", "times": "1/2", "rev-vdW-DF2": [-4.18, 0.0, 3.6, 3.6, 3.5], "r²SCAN+rVV10": [-4.56, 0.0, 3.6, 3.6, 3.5], "optB88-vdW": [-4.41, 0.0, 3.6, 3.6, 3.5], "RPBE": [-1.77, 0.0, 3.6, 3.6, 3.5]}, {"step": "Cu(iPr-amd)* → Cu* + iPr-amd*", "rev-vdW-DF2": [-0.21, 0.81, 3.8, 5.3, 6.4], "r²SCAN+rVV10": [0.0, 1.06, 1.2, 3.2, 4.6], "optB88-vdW": [-0.29, 0.73, 4.7, 6.0, 7.0], "RPBE": [-0.18, 0.96, 2.3, 4.0, 5.3], "bonds_at_the_saddle": "Cu–N 3.22 Å", "log10_prefactor": 12.5}, {"step": "AlH(N(CH3)2)2* → Al(N(CH3)2)2* + H*", "rev-vdW-DF2": [0.25, 0.73, 6.1, 7.4, 8.3], "r²SCAN+rVV10": [0.44, 0.86, 4.7, 6.2, 7.3], "optB88-vdW": [0.19, 0.75, 5.9, 7.3, 8.2], "RPBE": [0.29, 0.77, 5.7, 7.1, 8.0], "bonds_at_the_saddle": "Al–H 3.09 Å", "log10_prefactor": 13.8}, {"step": "Al(N(CH3)2)2* + iPr-amd* → Al(N(CH3)2)2(iPr-amd)*", "note": "Its top is the highest of several saddles.", "rev-vdW-DF2": [0.78, 2.02, -9.3, -5.6, -3.0], "r²SCAN+rVV10": [0.75, 2.18, -11.0, -7.0, -4.2], "optB88-vdW": [0.76, 1.99, -9.0, -5.4, -2.8], "RPBE": [0.59, 2.42, -13.6, -9.1, -6.0], "bonds_at_the_saddle": "Al–N 2.51 Å", "log10_prefactor": 12.2}, {"step": "Al(N(CH3)2)2(iPr-amd)* → Al(N(CH3)2)2(iPr-amd)(g)", "rev-vdW-DF2": [2.58, 2.58, -4.2, 0.3, 3.5], "r²SCAN+rVV10": [2.85, 2.85, -7.1, -2.0, 1.5], "optB88-vdW": [2.76, 2.76, -6.1, -1.2, 2.2], "RPBE": [0.36, 0.36, 13.0, 13.1, 13.1], "log10_prefactor": 23.1}, {"step": "2 H* → H2*", "times": "1/2", "rev-vdW-DF2": [0.36, 0.85, 4.6, 6.1, 7.2], "r²SCAN+rVV10": [0.34, 0.98, 3.3, 5.0, 6.2], "optB88-vdW": [0.46, 0.93, 3.8, 5.4, 6.6], "RPBE": [0.26, 0.89, 4.3, 5.8, 6.9], "bonds_at_the_saddle": "H–H 0.97 Å", "log10_prefactor": 13.6}, {"step": "H2* → H2(g)", "times": "1/2", "rev-vdW-DF2": [0.05, 0.05, 12.0, 12.0, 11.9], "r²SCAN+rVV10": [0.05, 0.05, 12.1, 12.0, 11.9], "optB88-vdW": [0.06, 0.06, 11.9, 11.9, 11.8], "RPBE": [-0.01, 0.0, 12.7, 12.5, 12.4], "log10_prefactor": 12.4}, {"step": "Cu* → Cu(s)", "reaction_energy_eV": {"rev-vdW-DF2": -0.56, "r²SCAN+rVV10": -0.84, "optB88-vdW": -0.5, "RPBE": -0.47}}]}, {"dose": "Al(N(CH3)2)3", "sum": "1/2 [Al(N(CH3)2)3]2(g) → AlH(N(CH3)2)2* + CH3NCH2(g)", "steps": [{"step": "[Al(N(CH3)2)3]2(g) → 2 Al(N(CH3)2)3*", "times": "1/2", "rev-vdW-DF2": [-4.14, 0.0, 4.7, 4.6, 4.3], "r²SCAN+rVV10": [-4.46, 0.0, 4.7, 4.6, 4.5], "optB88-vdW": [-4.27, 0.0, 4.7, 4.6, 4.5], "RPBE": [-1.81, 0.0, -0.3, -1.7, -2.7]}, {"step": "Al(N(CH3)2)3* → Al(N(CH3)2)2* + N(CH3)2*", "rev-vdW-DF2": [-0.33, 0.92, 4.0, 5.6, 6.8], "r²SCAN+rVV10": [-0.21, 1.09, 2.2, 4.2, 5.6], "optB88-vdW": [-0.31, 0.91, 4.0, 5.7, 6.9], "RPBE": [-0.16, 0.78, 5.5, 6.9, 7.9], "bonds_at_the_saddle": "Al–N 3.56 Å", "log10_prefactor": 13.7}, {"step": "N(CH3)2* → CH3NCH2* + H*", "rev-vdW-DF2": [0.13, 0.82, 5.5, 6.9, 7.8], "r²SCAN+rVV10": [0.24, 0.82, 5.6, 6.9, 7.9], "optB88-vdW": [0.02, 0.81, 5.7, 7.0, 8.0], "RPBE": [0.24, 0.82, 5.6, 6.9, 7.9], "bonds_at_the_saddle": "C–H 1.97 Å", "log10_prefactor": 14.1}, {"step": "Al(N(CH3)2)2* + H* → AlH(N(CH3)2)2*", "rev-vdW-DF2": [-0.25, 0.48, 8.2, 9.1, 9.7], "r²SCAN+rVV10": [-0.44, 0.43, 8.8, 9.5, 10.1], "optB88-vdW": [-0.19, 0.56, 7.4, 8.4, 9.1], "RPBE": [-0.29, 0.48, 8.2, 9.1, 9.7], "bonds_at_the_saddle": "Al–H 3.09 Å", "log10_prefactor": 13.3}, {"step": "CH3NCH2* → CH3NCH2(g)", "rev-vdW-DF2": [2.05, 2.05, -3.1, 0.5, 3.1], "r²SCAN+rVV10": [2.06, 2.06, -3.2, 0.5, 3.1], "optB88-vdW": [2.19, 2.19, -4.5, -0.6, 2.1], "RPBE": [1.2, 1.2, 6.0, 8.0, 9.5], "log10_prefactor": 18.6}]}]}, "competing_reactions": {"fastest_steps_of_each_reactant_and_ligand": {"Cu(iPr-amd)*": [{"step": "Cu(iPr-amd)* → Cu* + iPr-amd*", "values": "as above"}, {"step": "Cu(iPr-amd)* → Cu(CH3CH(CH3)NC(CH2)NCH(CH3)CH3)* + H*", "rev-vdW-DF2": [0.15, 1.22, 1.8, 3.7, 5.1], "r²SCAN+rVV10": [0.27, 1.24, 1.6, 3.6, 4.9], "optB88-vdW": [0.04, 1.24, 1.6, 3.6, 4.9], "RPBE": [0.4, 1.6, -2.2, 0.4, 2.3], "bonds_at_the_saddle": "C–H 1.59 Å", "log10_prefactor": 14.5}, {"step": "Cu(iPr-amd)* + H* → Cu* + HiPr-amd*", "rev-vdW-DF2": [0.21, 1.36, -1.3, 1.2, 2.9], "r²SCAN+rVV10": [0.45, 1.39, -1.6, 0.9, 2.7], "optB88-vdW": [0.17, 1.49, -2.6, 0.1, 2.0], "RPBE": [0.45, 1.44, -2.1, 0.5, 2.4], "bonds_at_the_saddle": "Cu–N 2.07 Å, N–H 1.41 Å", "log10_prefactor": 13.2}, {"step": "Cu(iPr-amd)* → Cu(iPr-amd)(g)", "rev-vdW-DF2": [4.29, 4.29, -24.9, -17.2, -11.7], "r²SCAN+rVV10": [4.74, 4.74, -29.7, -21.1, -15.1], "optB88-vdW": [4.44, 4.44, -26.5, -18.5, -12.9], "RPBE": [2.65, 2.65, -7.5, -2.8, 0.5], "log10_prefactor": 20.6}], "Al(N(CH3)2)3*": [{"step": "Al(N(CH3)2)3* → Al(N(CH3)2)2* + N(CH3)2*", "values": "as above"}, {"step": "Al(N(CH3)2)3* → Al(N(CH3)2)3(g)", "rev-vdW-DF2": [3.02, 3.02, -12.4, -6.9, -3.1], "r²SCAN+rVV10": [3.28, 3.28, -15.2, -9.3, -5.1], "optB88-vdW": [3.15, 3.15, -13.8, -8.1, -4.1], "RPBE": [1.33, 1.33, 5.6, 7.9, 9.5], "log10_prefactor": 19.6}], "H2*": [{"step": "H2* → H2(g)", "values": "as above"}, {"step": "H2* → 2 H*", "rev-vdW-DF2": [-0.36, 0.49, 6.2, 6.9, 7.3], "r²SCAN+rVV10": [-0.34, 0.64, 4.6, 5.6, 6.2], "optB88-vdW": [-0.46, 0.47, 6.5, 7.1, 7.5], "RPBE": [-0.26, 0.63, 4.7, 5.7, 6.3], "bonds_at_the_saddle": "H–H 0.97 Å", "log10_prefactor": 11.2}], "iPr-amd*": [{"step": "iPr-amd* → CH3CH(CH3)NCCH3* + CH3CH(CH3)N*", "rev-vdW-DF2": [0.15, 1.14, 1.1, 3.1, 4.5], "r²SCAN+rVV10": [0.15, 1.31, -0.7, 1.6, 3.2], "optB88-vdW": [0.06, 1.08, 1.8, 3.6, 5.0], "RPBE": [0.15, 1.43, -1.9, 0.6, 2.3], "bonds_at_the_saddle": "C–N 1.95 Å", "log10_prefactor": 13.1}, {"step": "iPr-amd* → CH3CH(CH3)NC(CH2)NCH(CH3)CH3* + H*", "rev-vdW-DF2": [0.36, 1.44, -0.1, 2.2, 3.8], "r²SCAN+rVV10": [0.39, 1.56, -1.4, 1.1, 2.9], "optB88-vdW": [0.31, 1.43, 0.0, 2.2, 3.8], "RPBE": [0.72, 1.8, -3.9, -1.0, 1.1], "bonds_at_the_saddle": "C–H 1.87 Å", "log10_prefactor": 14.8}], "N(CH3)2*": [{"step": "N(CH3)2* → CH3NCH2* + H*", "values": "as above"}]}, "the_precursor_alone": {"about": "One dose and purge of the precursor on the clean face at 400 °C, in rev-vdW-DF2's simulation.", "gases_given_off_less_taken_up_per_nm2": {"H2(g)": 7.9, "CH3CH(CH3)NCHCH3(g)": 2.7, "[Cu(iPr-amd)]2(g)": -2.5, "CH3CCH(g)": 0.62, "CH2CCH2(g)": 0.22, "C2H2(g)": 0.12, "CH3CH(CH3)NCCH2(g)": 0.097}, "left_on_each_nm2": {"CHCN*": 2.5, "CH2C(CH2)N*": 1.7, "Al(iPr-amd)*": 1.5, "Cu*": 0.51, "C*": 0.44, "Al*": 0.33}, "one_of_its_routes": "26/5 CuAl(s) + [Cu(iPr-amd)]2(g) → 4/5 Cu9Al4(s) + 2 Al(iPr-amd)*", "steps": [{"step": "[Cu(iPr-amd)]2(g) → 2 Cu(iPr-amd)*", "values": "as above"}, {"step": "Cu(iPr-amd)* → Cu* + iPr-amd*", "times": "2", "values": "as above"}, {"step": "Cu* → Cu(s)", "times": "2", "values": "as above"}, {"step": "9/5 CuAl(s) → 1/5 Cu9Al4(s) + Al*", "times": "26/9", "reaction_energy_eV": {"rev-vdW-DF2": 0.4, "r²SCAN+rVV10": 0.63, "optB88-vdW": 0.31, "RPBE": 0.45}}, {"step": "Al* + iPr-amd* → Al(iPr-amd)*", "times": "2", "rev-vdW-DF2": [0.44, 1.07, 1.5, 3.5, 4.9], "r²SCAN+rVV10": [0.37, 1.17, 0.4, 2.6, 4.1], "optB88-vdW": [0.51, 1.11, 1.1, 3.1, 4.6], "RPBE": [0.43, 1.29, -0.8, 1.5, 3.2], "bonds_at_the_saddle": "Al–N 2.53 Å", "log10_prefactor": 12.9}, {"step": "9/4 Cu(s) + Al* → 1/4 Cu9Al4(s)", "times": "8/9", "reaction_energy_eV": {"rev-vdW-DF2": -0.84, "r²SCAN+rVV10": -1.13, "optB88-vdW": -0.69, "RPBE": -0.91}}]}, "by_thermodynamics": {"about": "Each reactant's most favourable overall reaction by itself or with the film, whatever its rate, among the calculated solids and this network's gases, by rev-vdW-DF2's free energy at 300 °C.", "[Cu(iPr-amd)]2": {"reaction": "134/5 CuAl(s) + [Cu(iPr-amd)]2(g) → 16/5 Cu9Al4(s) + 5/2 Al4C3(s) + 4 AlN(s) + 17/2 CH4(g)", "electronic energy, and free energy at 200, 300 and 400 °C with each gas at 1 bar, in eV": {"rev-vdW-DF2": [-16.46, -21.68, -22.56, -23.44], "r²SCAN+rVV10": [-18.46, -23.69, -24.56, -25.44], "optB88-vdW": [-18.21, -23.44, -24.31, -25.19], "RPBE": [-13.8, -19.03, -19.9, -20.79]}, "agreement": "The functionals agree on the sign at 300 °C, where they differ by up to 4.66 eV, or 20% of its mean size."}, "Al(N(CH3)2)3": {"reaction": "72/5 CuAl(s) + [Al(N(CH3)2)3]2(g) → 8/5 Cu9Al4(s) + Al4C3(s) + 6 AlN(s) + 9 CH4(g)", "electronic energy, and free energy at 200, 300 and 400 °C with each gas at 1 bar, in eV": {"rev-vdW-DF2": [-17.94, -23.33, -24.26, -25.19], "r²SCAN+rVV10": [-19.57, -24.96, -25.89, -26.82], "optB88-vdW": [-19.13, -24.52, -25.45, -26.38], "RPBE": [-16.71, -22.1, -23.03, -23.96]}, "agreement": "The functionals agree on the sign at 300 °C, where they differ by up to 2.86 eV, or 12% of its mean size."}, "H2": "none"}, "decomposition_in_the_gas": {"method": "Single points in Gaussian bases in our DFT code, on PBE0-D3(BJ) structures, for the single steps that a search with the learned potential OrbMol-v2 found likeliest. Saddles have transition-state theory's rates, and bonds that break without one a ceiling, from rejoining at every collision. The rates are for 10 Pa of the vapour in 100 Pa of N2, and are forward ones alone, so less is lost where the products rejoin. Surfaces, chains and routes of several steps aren't counted, and can be far faster. Against 5 measured rates of silanes' and aluminium alkyls' eliminations at high pressure, the rates were off by a mean factor of 18.1 in ωB97M-V, 19.8 in PBE0-D3(BJ) and 86.0 in r²SCAN-D4. As free-energy barriers, in ωB97M-V, 8 differences between them of over 0.2 eV (0.68 on average) were 29% off, and 100% had the right sign. So ωB97M-V missed our pass mark (tenfold, with differences under 50% off and 85% right in sign). No transition metal's rate was checked, nor the slowing at low pressure. These rates aren't in the simulation.", "[Cu(iPr-amd)]2": {"fastest_at_400_°C": "Cu(iPr-amd) → CuH + CH3CH(CH3)NC(CH3)NC(CH3)CH3", "doubts": ["These are the rates of the route through single Cu(iPr-amd) alone, and neither the vapour's rate nor a ceiling on it: at 300 °C it's mostly oligomers, which may decompose far faster by themselves."], "log10 of the calculated channels' forward rate per second at 200, 300 and 400 °C": {"ωB97M-V": [-9.6, -4.2, -0.9], "PBE0-D3(BJ)": [-11.1, -5.0, -1.5], "r²SCAN-D4": [-12.3, -6.6, -3.1], "ωB97M(2)": [-13.4, -6.9, -2.8]}, "notes_on_the_results": {"doubts": ["The splitting of Cu2(iPr-amd)2 isn't counted as decomposition. In ωB97M-V, under 0.1% of the formula units in 10 Pa are single Cu(iPr-amd) at 100 °C, and under 0.1% at 400 °C. The total lacks their reactions with each other, and the oligomers' own channels."]}}, "Al(N(CH3)2)3": {"fastest_at_400_°C": "Al(N(CH3)2)3 → AlH(N(CH3)2)2 + CH3NCH2", "doubts": ["These are the rates of the route through single Al(N(CH3)2)3 alone, and neither the vapour's rate nor a ceiling on it: at 300 °C it's mostly oligomers, which may decompose far faster by themselves.", "Some of these results are doubtful; see the notes after them."], "log10 of the calculated channels' forward rate per second at 200, 300 and 400 °C": {"ωB97M-V": [-10.5, -5.0, -1.2], "PBE0-D3(BJ)": [-9.6, -4.3, -0.5], "r²SCAN-D4": [-8.3, -3.2, 0.4], "ωB97M(2)": [-10.5, -5.0, -1.2], "CCSD(T)": [-10.8, -5.3, -1.4]}, "notes_on_the_results": {"doubts": ["The splitting of Al2(N(CH3)2)6 isn't counted as decomposition. In ωB97M-V, under 0.1% of the formula units in 10 Pa are single Al(N(CH3)2)3 at 100 °C, and 16.8% at 400 °C. The total lacks their reactions with each other, and the oligomers' own channels."]}}, "H2": {"fastest_at_400_°C": "H2 → 2 H", "log10 of a ceiling on the calculated channels' forward rate per second at 200, 300 and 400 °C": {"ωB97M-V": [-39.8, -31.6, -25.8], "PBE0-D3(BJ)": [-38.0, -30.1, -24.5], "r²SCAN-D4": [-39.4, -31.3, -25.6], "ωB97M(2)": [-39.8, -31.6, -25.8], "CCSD(T)": [-40.2, -31.9, -26.1]}}}}, "simulated_growth": {"about": "Simulated every 25 °C. Growth is the metal's atoms a nm² in the last cycle, and counts from 0.15. It's unlimited, as in chemical vapour deposition, if it's over 30 or if a dose of the precursor by itself still deposits over a quarter as much after 200 to 1,900 s of it, on the shared steps, which lack any traps or routes that this cycle's add. That deposit may then still be changing, by tenfold or more. What one reactant deposits otherwise is named at about that share, and etching is a net loss of the metal. Such rates assume an endless supply of gas. Self-limited growth needn't be saturated, since the cycle may clear the residues that stop a reactant by itself. A window is where growth is self-limited, the metal's share of the deposit is within 9 at.% of the film's, the precursor doesn't go on depositing with its residues, and no foreign solid is named. One is named only if it's favoured at the end of every dose (in unlimited growth, of the precursor's), among the elements and the incomplete set of compounds, nearly all binary, that were calculated. The face also has to hold over one atom a nm² of each of its foreign elements, even if only in whole ligands, so a solid may be favoured within a window too. Of several, the one that gains most for each of its atoms is named, though another may be more stable. Where the cycles swing, and no solid passes that test in all of them, one that passes it in over half of them is named. All four functionals put every checked deposition from a halide, a carbonyl or RuO4 too far uphill, by about half of its enthalpy's mean size, so a lack of growth, or etching, may be false even where they agree.", "doubt": "Any metal from the precursor by itself grows at this compound face's rates, though it would soon cover the face, so such growth may be false. As the precursor lands, a ligand already lets go of much of its hold on the metal, so its binding includes that, and its first barriers aren't those of the whole molecule. Whether a search finds such a form is partly chance, and can make similar precursors' binding differ by over 2 eV. The precursor's carbon has no sink in the model's main runs, so any that stays shuts the face, and limits the growth by assumption. A lack of deposition by the precursor alone, or a window's upper end, is therefore no sign that it's stable. In the other limit, if its carbon can also become graphite with no barrier, which may be too easy, the precursor alone first goes on depositing at 525 °C in rev-vdW-DF2. Only bare C atoms and chains become graphite, so any other fragments can jam the face, and delay that by over 100 K. In rev-vdW-DF2 at 350 to 400 °C a dose converts or removes nearly all of the main solid in the one layer within reach, so with a deeper reach it might go on.", "rev-vdW-DF2": {"outcomes": {"50 °C": "self-limited growth, off the film's composition", "75 °C": "no growth of CuAl", "100 °C": "no growth of CuAl; the co-reactant by itself, from the clean face, goes on depositing its own metal", "125 °C": "no growth of CuAl, with solid C favoured; the co-reactant by itself, from the clean face, goes on depositing its own metal", "150 °C": "no growth of CuAl; the co-reactant by itself, from the clean face, goes on depositing its own metal", "175 °C": "no growth of CuAl, with solid C favoured; the co-reactant by itself, from the clean face, goes on depositing its own metal", "200 °C": "the cycles deposit an excess of the co-reactant's metal, with solid AlN favoured; the co-reactant by itself, from the clean face, goes on depositing its own metal", "225 to 275 °C": "the cycles deposit an excess of the co-reactant's metal, with solid C favoured; the co-reactant by itself, from the clean face, goes on depositing its own metal", "300 °C": "the cycles deposit an excess of the co-reactant's metal, off the film's composition, with solid C favoured; the co-reactant by itself, from the clean face, goes on depositing its own metal", "325 °C": "the cycles deposit an excess of the co-reactant's metal, off the film's composition, with solid AlN favoured; the co-reactant by itself, from the clean face, goes on depositing its own metal", "350 °C": "the cycles deposit an excess of the co-reactant's metal, off the film's composition, with solid AlN favoured; a dose converts or removes nearly all of the main solid within reach, so the amounts may depend on that assumed depth; the co-reactant by itself, from the clean face, goes on depositing its own metal", "375 to 400 °C": "the cycles deposit an excess of the co-reactant's metal, off the film's composition, with solid C favoured; a dose converts or removes nearly all of the main solid within reach, so the amounts may depend on that assumed depth; the co-reactant by itself, from the clean face, goes on depositing its own metal", "425 to 525 °C": "the cycles deposit an excess of the co-reactant's metal, off the film's composition; a dose converts or removes nearly all of the main solid within reach, so the amounts may depend on that assumed depth; the co-reactant by itself, from the clean face, goes on depositing its own metal", "550 °C": "unlimited growth, off the film's composition, with solid C favoured; a dose converts or removes nearly all of the main solid within reach, so the amounts may depend on that assumed depth; the co-reactant by itself, from the clean face, goes on depositing its own metal", "575 to 625 °C": "the cycles deposit an excess of the co-reactant's metal, off the film's composition; a dose converts or removes nearly all of the main solid within reach, so the amounts may depend on that assumed depth; the co-reactant by itself, from the clean face, goes on depositing its own metal", "650 °C": "unlimited growth, off the film's composition, with solid C favoured; a dose converts or removes nearly all of the main solid within reach, so the amounts may depend on that assumed depth; the co-reactant by itself, from the clean face, goes on depositing its own metal"}, "°C": [100, 150, 200, 250, 300, 350, 400], "Cu in a cycle": [0.013, 0, 0.0096, 0.019, 0.61, 5.5, 8.9], "Al in a cycle": [0.022, 0.0051, 720, 3600, 56000, 1100000, 5500000], "Cu from the precursor alone, with no sink for its carbon": [0, 0, 0, 0, 0, 0.0081, 0], "Cu from the precursor alone, if its residues can form solids, and its carbon graphite, with no barrier": [0, 0, 0, 0, 0, 0.0079, 0], "atoms from Al(N(CH3)2)3 alone, in one dose after a long exposure of the clean face": [0.46, 34, 1100, 17000, 180000, 1200000, 5600000], "still_changing_in_the_last_cycle": "50 to 100 and 200 °C", "earlier_cycles_that_did_grow_where_the_last_doesn't,_if_ten_or_more": {"75 °C": 32, "100 °C": 28, "125 °C": 10}, "C left in broken ligands by its first dose": [3.1, 12, 12, 12, 12, 12, 11]}, "r²SCAN+rVV10": {"outcomes": {"50 to 150 °C": "no growth of CuAl", "175 to 225 °C": "no growth of CuAl, with solid Al4C3 favoured; the co-reactant by itself, from the clean face, goes on depositing its own metal", "250 °C": "the cycles deposit an excess of the co-reactant's metal, with solid AlN favoured; the co-reactant by itself, from the clean face, goes on depositing its own metal", "275 to 325 °C": "the cycles deposit an excess of the co-reactant's metal, with solid C favoured; the co-reactant by itself, from the clean face, goes on depositing its own metal", "350 to 400 °C": "the cycles deposit an excess of the co-reactant's metal, off the film's composition, with solid AlN favoured; the co-reactant by itself, from the clean face, goes on depositing its own metal", "425 to 525 °C": "the cycles deposit an excess of the co-reactant's metal, off the film's composition; the co-reactant by itself, from the clean face, goes on depositing its own metal", "550 to 600 °C": "unlimited growth, off the film's composition, with solid C favoured; the co-reactant by itself, from the clean face, goes on depositing its own metal", "625 °C": "unlimited growth, off the film's composition, with solid C favoured; a dose converts or removes nearly all of the main solid within reach, so the amounts may depend on that assumed depth; the co-reactant by itself, from the clean face, goes on depositing its own metal", "650 °C": "the cycles deposit an excess of the co-reactant's metal, off the film's composition; a dose converts or removes nearly all of the main solid within reach, so the amounts may depend on that assumed depth; the co-reactant by itself, from the clean face, goes on depositing its own metal"}, "°C": [100, 150, 200, 250, 300, 350, 400], "Cu in a cycle": [0.031, 0, 0, 0.01, 0, 0.36, 3.1], "Al in a cycle": [0, 0.0073, 0.011, 18, 22, 9300, 97000], "Cu from the precursor alone, with no sink for its carbon": [0, 0, 0, 0, 0, 0, 0], "Cu from the precursor alone, if its residues can form solids, and its carbon graphite, with no barrier": [0, 0, 0, 0, 0, 0, 0], "atoms from Al(N(CH3)2)3 alone, in one dose after a long exposure of the clean face": [0, 0.042, 2.3, 69, 1200, 13000, 100000], "still_changing_in_the_last_cycle": "100, 200 and 250 to 300 °C", "C left in broken ligands by its first dose": [2.8, 11, 12, 14, 11, 12, 11], "at_225_°C_where_the_cycles_give_no_growth": {"left_on_each_nm2": {"Al*": 8.1, "CH2C(CH2)N*": 1.9, "AlH(N(CH3)2)2*": 1.6, "CH2CN*": 0.97}, "most_limiting_step": "Cu(iPr-amd)* → Cu* + iPr-amd*, in the dose and purge of [Cu(iPr-amd)]2. Its barrier on the bare face is 1.06 eV. Made ten times faster both ways, it raises the growth a few cycles later from 0.0083 to 0.03, the most of 29 tried that pile up no residue. Over the last 20 of 200 more cycles the mean growth is 0.012 with that haste, and 0.0033 without. It makes a bare adatom, which real growth may not need."}}, "optB88-vdW": {"outcomes": {"50 to 75 °C": "self-limited growth, off the film's composition", "100 °C": "no growth of CuAl; the co-reactant by itself, from the clean face, goes on depositing its own metal", "125 °C": "no growth of CuAl, with solid AlN favoured; the co-reactant by itself, from the clean face, goes on depositing its own metal", "150 °C": "no growth of CuAl; the co-reactant by itself, from the clean face, goes on depositing its own metal", "175 to 275 °C": "no growth of CuAl, with solid C favoured; the co-reactant by itself, from the clean face, goes on depositing its own metal", "300 to 350 °C": "the cycles deposit an excess of the co-reactant's metal, off the film's composition, with solid C favoured; the co-reactant by itself, from the clean face, goes on depositing its own metal", "375 °C": "the cycles deposit an excess of the co-reactant's metal, off the film's composition, with solid AlN favoured; the co-reactant by itself, from the clean face, goes on depositing its own metal", "400 to 425 °C": "the cycles deposit an excess of the co-reactant's metal, off the film's composition, with solid C favoured; a dose converts or removes nearly all of the main solid within reach, so the amounts may depend on that assumed depth; the co-reactant by itself, from the clean face, goes on depositing its own metal", "450 to 650 °C": "the cycles deposit an excess of the co-reactant's metal, off the film's composition; a dose converts or removes nearly all of the main solid within reach, so the amounts may depend on that assumed depth; the co-reactant by itself, from the clean face, goes on depositing its own metal"}, "°C": [100, 150, 200, 250, 300, 350, 400], "Cu in a cycle": [0.079, 0.015, -0.0056, 0.018, 0.17, 2.5, 6.6], "Al in a cycle": [0.0085, 0.0073, -0.0078, 0.0095, 2000, 260000, 3400000], "Cu from the precursor alone, with no sink for its carbon": [0, 0, 0, 0, 0, 0, 0], "Cu from the precursor alone, if its residues can form solids, and its carbon graphite, with no barrier": [0, 0, 0, 0, 0, 0.0073, 0], "atoms from Al(N(CH3)2)3 alone, in one dose after a long exposure of the clean face": [0.57, 44, 210, 2100, 68000, 820000, 3600000], "still_changing_in_the_last_cycle": "50 to 150, 250 and 300 °C", "earlier_cycles_that_did_grow_where_the_last_doesn't,_if_ten_or_more": {"100 °C": 59, "125 °C": 79}, "C left in broken ligands by its first dose": [11, 12, 12, 12, 12, 12, 11]}, "RPBE": {"outcomes": {"50 °C": "no growth of CuAl", "75 °C": "the cycles deposit an excess of the co-reactant's metal; the co-reactant by itself, from the clean face, goes on depositing its own metal", "100 to 125 °C": "no growth of CuAl; the co-reactant by itself, from the clean face, goes on depositing its own metal", "150 to 175 °C": "growth, off the film's composition, with solid Al4C3 favoured; the co-reactant by itself, from the clean face, goes on depositing its own metal", "200 °C": "no growth of CuAl, with solid C favoured; the co-reactant by itself, from the clean face, goes on depositing its own metal", "225 °C": "the cycles deposit an excess of the co-reactant's metal, off the film's composition, with solid C favoured; the co-reactant by itself, from the clean face, goes on depositing its own metal", "250 °C": "the cycles deposit an excess of the co-reactant's metal, off the film's composition, with solid Al4C3 favoured; the co-reactant by itself, from the clean face, goes on depositing its own metal", "275 to 300 °C": "the cycles deposit an excess of the co-reactant's metal, off the film's composition; the co-reactant by itself, from the clean face, goes on depositing its own metal", "325 °C": "no growth of CuAl, with solid C favoured; the co-reactant by itself, from the clean face, goes on depositing its own metal", "350 °C": "the cycles deposit an excess of the co-reactant's metal, with solid C favoured; the co-reactant by itself, from the clean face, goes on depositing its own metal", "375 °C": "growth, off the film's composition, with solid C favoured; the co-reactant by itself, from the clean face, goes on depositing its own metal", "400 to 425 °C": "the cycles deposit an excess of the co-reactant's metal, off the film's composition, with solid C favoured; the co-reactant by itself, from the clean face, goes on depositing its own metal", "450 °C": "the cycles deposit an excess of the co-reactant's metal, off the film's composition; the co-reactant by itself, from the clean face, goes on depositing its own metal", "475 °C": "growth, off the film's composition; the co-reactant by itself, from the clean face, goes on depositing its own metal", "500 °C": "unlimited growth, off the film's composition, with solid C favoured; the co-reactant by itself, from the clean face, goes on depositing its own metal", "525 to 550 °C": "the cycles deposit an excess of the co-reactant's metal, off the film's composition; the co-reactant by itself, from the clean face, goes on depositing its own metal", "575 to 650 °C": "the cycles deposit an excess of the co-reactant's metal, off the film's composition; a dose converts or removes nearly all of the main solid within reach, so the amounts may depend on that assumed depth; the co-reactant by itself, from the clean face, goes on depositing its own metal"}, "°C": [100, 150, 200, 250, 300, 350, 400], "Cu in a cycle": [0.04, 0.21, 0.058, 0.24, 0.75, 0.073, 0.56], "Al in a cycle": [0.69, 0.5, -0.25, 4500, 39000, 1.3, 68], "Cu from the precursor alone, with no sink for its carbon": [0, 0, 0.023, 0, 0, 0, 0], "Cu from the precursor alone, if its residues can form solids, and its carbon graphite, with no barrier": [0, 0, 0.023, 0, 0, 0.013, 0.0054], "atoms from Al(N(CH3)2)3 alone, in one dose after a long exposure of the clean face": [20, 910, 12000, 76000, 180000, 100000, 39000], "still_changing_in_the_last_cycle": "175 to 225 and 325 °C", "earlier_cycles_that_did_grow_where_the_last_doesn't,_if_ten_or_more": {"200 °C": 80}, "where_the_layer_swings_from_cycle_to_cycle_so_that_the_last_ones'_mean_is_given": "425 to 450 °C", "C left in broken ligands by its first dose": [0, 0.014, 0.36, 4.1, 11, 11, 11], "at_125_°C_where_the_cycles_give_no_growth": {"left_on_each_nm2": {"Al*": 5.6, "iPr-amd*": 1.2, "CH3C(CH3)N*": 0.11}, "most_limiting_step": "Cu(iPr-amd)* → Cu* + iPr-amd*, in the dose and purge of [Cu(iPr-amd)]2. Its barrier on the bare face is 0.96 eV. Made ten times faster both ways, it raises the growth a few cycles later from 0.1 to 0.24, the most of 13 tried that pile up no residue. Over the last 20 of 200 more cycles the mean growth is 0.16 with that haste, and 0.1 without. It makes a bare adatom, which real growth may not need."}}, "rev-vdW-DF2, if every adsorbate crowds every other": {"50 to 175 °C": "no growth of CuAl", "200 °C": "no growth of CuAl; the co-reactant by itself, from the clean face, goes on depositing its own metal", "225 to 425 °C": "no growth of CuAl, with solid C favoured; the co-reactant by itself, from the clean face, goes on depositing its own metal", "450 °C": "the cycles deposit an excess of the co-reactant's metal, off the film's composition, with solid AlN favoured; the co-reactant by itself, from the clean face, goes on depositing its own metal", "475 to 575 °C": "the cycles deposit an excess of the co-reactant's metal, off the film's composition; the co-reactant by itself, from the clean face, goes on depositing its own metal", "600 °C": "the cycles deposit an excess of the co-reactant's metal, off the film's composition; a dose converts or removes nearly all of the main solid within reach, so the amounts may depend on that assumed depth; the co-reactant by itself, from the clean face, goes on depositing its own metal", "625 to 650 °C": "unlimited growth, off the film's composition, with solid C favoured; a dose converts or removes nearly all of the main solid within reach, so the amounts may depend on that assumed depth; the co-reactant by itself, from the clean face, goes on depositing its own metal"}}, "one_simulated_cycle": {"about": "Cycle 100 of rev-vdW-DF2's simulation at 50 °C, on each nm². Only the largest amounts are given.", "doses": [{"dose": "[Cu(iPr-amd)]2", "gases_given_off_less_taken_up": {"H2(g)": 0.23, "[Cu(iPr-amd)]2(g)": -0.23, "Al(N(CH3)2)2(iPr-amd)(g)": 0.17, "CH3NCH2(g)": 0.013}, "left_after_its_purge": {"Cu*": 8.1, "CH3C(CH3)N*": 1.6, "CH3C(CH2)N*": 1.6, "AlH(N(CH3)2)2*": 1.1, "CH2C(CH2)N*": 0.4, "Al(N(CH3)2)3*": 0.38}, "change_in_solids": {"Cu(s)": 0.45}}, {"dose": "Al(N(CH3)2)3", "gases_given_off_less_taken_up": {"CH3NCH2(g)": 0.35, "Al(N(CH3)2)2(iPr-amd)(g)": 0.28, "[Al(N(CH3)2)3]2(g)": -0.23, "H2(g)": 0.11}, "left_after_its_purge": {"Cu*": 8.1, "CH3C(CH3)N*": 1.6, "CH3C(CH2)N*": 1.6, "AlH(N(CH3)2)2*": 1.4, "Al(N(CH3)2)3*": 0.47, "CH2C(CH2)N*": 0.43}, "change_in_solids": {}}, {"dose": "H2", "gases_given_off_less_taken_up": {"H2(g)": -0.1, "CH3NCH2(g)": 0.097}, "left_after_its_purge": {"Cu*": 8.1, "CH3C(CH3)N*": 1.6, "CH3C(CH2)N*": 1.6, "AlH(N(CH3)2)2*": 1.5, "CH2C(CH2)N*": 0.41, "Al(N(CH3)2)3*": 0.38}, "change_in_solids": {}}]}, "simulated_window_up_to_400_°C": {"rev-vdW-DF2": "none", "r²SCAN+rVV10": "none", "optB88-vdW": "none", "RPBE": "none", "agreement": "No functional has one.", "rev-vdW-DF2, if every adsorbate crowds every other": "none", "self-limited growth, without the window's other conditions": {"rev-vdW-DF2": "50 °C", "r²SCAN+rVV10": "none", "optB88-vdW": "50 to 75 °C", "RPBE": "none"}}}